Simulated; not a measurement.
{"formula": "FeCo2", "space_group": "Cmcm", "property": "electric field gradients and quadrupole couplings", "method": {"name": "r²SCAN", "program": "dft", "known_error": "In our tests on 74 crystals, none a known magnet or with a U, 83 quadrupole couplings lay typically 10% from the measured ones, but small ones can be far off, and in four salts with nearly degenerate d orbitals Fe's Mössbauer splittings were mostly 1.6 to 3 times too large."}, "notes": ["The gradients are for atoms at rest. Vzz is the tensor's principal value of largest size. A coupling is the size of eQVzz/h, for the isotope's tabulated quadrupole moment Q (Stone, IAEA, INDC(NDS)-0833, 2021). A site's number counts its element's sites in the structure's order.", "The gradients are those of the magnetic state, whose order, uneven filling of the orbitals or slight distortion can give a site a gradient or an asymmetry that the structure's symmetry forbids. Where it makes a site's atoms differ, the largest is given. An NQR line leaves out the hyperfine field of that order, which would split it.", "The remaining notes are on the crystal's structure and ground state.", "r²SCAN puts the magnetic metals Cr, Fe and Co too low in energy beside many of their compounds, so one that has been made can seem unstable, most of all where that element is among its competing phases.", "r²SCAN can give a metal moments that are too large, or that the real one lacks, and can choose the wrong order."], "caution": "Some of these results are doubtful; see the notes after them.", "values": {"sites": {"Fe": {"Vzz_1e21_V_per_m2": 1.19, "asymmetry": 0.07}, "Co1": {"Vzz_1e21_V_per_m2": 1.93, "asymmetry": 0.99, "isotope": "59Co", "quadrupole_coupling_size_MHz": 19.6, "highest_NQR_line_MHz": 3.76}, "Co2": {"Vzz_1e21_V_per_m2": -1.2, "asymmetry": 0.55, "Vzz_axis": "along b", "isotope": "59Co", "quadrupole_coupling_size_MHz": 12.1, "highest_NQR_line_MHz": 2.52}}}, "structure": {"cell": {"a": 3.989, "b": 12.029, "c": 2.811}, "sites": [["Fe", "4c", 0, 0.0854, 0.25], ["Co", "4c", 0, 0.4173, 0.25], ["Co", "4c", 0, 0.7506, 0.25]], "relaxed_in": "r²SCAN", "starting_structure": "a calculated one from the Alexandria database"}, "ground_state": {"method": "r²SCAN", "program": "dft", "energy_above_hull_meV_per_atom": 41, "magnetic_order": "ferromagnetic"}, "notes_on_the_results": {"notes": ["By Löwdin's projections, Co1's d orbitals hold 7.74 electrons, and dxy + dx²−y² − (dxz + dyz)/2 − dz² is +0.07, with z along the axis of Vzz; Co2's d orbitals hold 7.72 electrons, and dxy + dx²−y² − (dxz + dyz)/2 − dz² is −0.04, with z along the axis of Vzz. These counts move charge from anions to cations, so they compare only between sites with like neighbours, and to about 0.03 electron. A positive imbalance makes Vzz more positive, but uneven p orbitals, which aren't counted, often outweigh it.", "At Fe, a coarser mesh of k-points may change the gradient by up to a quarter, or by 0.04 × 10²¹ V/m² where it is small.", "Where the asymmetry is near 1, Vzz's sign and axis say little.", "The remaining notes are on the crystal's structure and ground state.", "Another structure of this formula, one from Alexandria in space group P4/mmm, lies 29 meV per atom below the crystal."]}, "run_times": {"this_property": ["r²SCAN single point with electric field gradients, 2 runs (6 atoms, spin-polarised): 58 s (2,720 k-points) and 61 s (5,700 k-points) on 16 vCPUs (AMD EPYC).", "r²SCAN single point (6 atoms, 1,296 k-points, spin-polarised): 94 s on 4 vCPUs (Intel Xeon).", "Together these used 38 vCPU-minutes."]}}